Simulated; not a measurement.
{"formula": "Mg3Au2Ge", "space_group": "P4/mmm", "property": "orbital make-up of the electronic states", "method": {"name": "r²SCAN, with Löwdin's projections of the states", "program": "our DFT code", "known_error": "In our tests on 61 crystals, our DFT code and VASP agreed within 0.05 eV on a centre and 1 point on a share nine times in ten, but another choice of orbitals often changes a share by 10 to 60% of itself, and typically moves a centre by 0.1 eV, or by 0.3 for an early metal's d and 0.7 for a metal's p."}, "notes": ["Our DFT code projects the states on free atoms' orbitals, made orthogonal by Löwdin's method, and our own script averages over energy, so counts and shares are approximate.", "A shell's centre is the mean energy of the middle 80% of its filled states, over all its element's atoms, and its marks are the means around their 10% and 90% points. Its count includes its share of the bonds, so a formally empty shell has one too.", "Energies are from the Fermi level, and states are counted down to −12 eV, or −17 for Ge 4s and Ge 4p. A shell may have gaps between its marks, so its centre is a mean and needn't be a level. Weight in a distant band can pull a mark far out, and the centre too.", "Densities of states are of both spins, and are converged to about 5%, except beside narrow peaks and in dips. Those at the Fermi level are averaged over about 0.1 eV, so beside a steep edge they take in its tail.", "These states are calculated without spin–orbit coupling, which would split Au 5d."], "caution": "Some of these results are doubtful; see the notes after them.", "structure": {"cell": {"a": 3.295, "c": 9.924}, "sites": [["Mg", "1a", 0, 0, 0], ["Mg", "2g", 0, 0, 0.3251], ["Au", "2h", 0.5, 0.5, 0.1632], ["Ge", "1d", 0.5, 0.5, 0.5]], "relaxed_in": "r²SCAN", "starting_structure": "a calculated one from the Alexandria database"}, "values": {"filled_shells": {"Au 5d": {"electrons_per_atom": 9.8, "centre_eV": -5.14, "lower_mark_eV": -6.1, "upper_mark_eV": -4.0}, "Ge 4s": {"electrons_per_atom": 1.8, "centre_eV": -8.25, "lower_mark_eV": -10.6, "upper_mark_eV": -2.7}, "Ge 4p": {"electrons_per_atom": 3.5, "centre_eV": -3.02, "lower_mark_eV": -6.6, "upper_mark_eV": -0.7}}, "states_at_the_fermi_level_per_eV_per_atom": 0.29, "mean_states_per_eV_per_atom_in_ranges_from_the_fermi_level": {"−1.5 to 0 eV": 0.29, "−0.3 to 0 eV": 0.3, "0 to 0.3 eV": 0.28, "0 to 1.5 eV": 0.3}, "shares_at_the_fermi_level_percent": {"Ge 4p": 29, "Au 5d": 5, "Ge 4s": 3, "the rest": 62}, "states_at_the_fermi_level_per_eV_per_atom_of_its_element": {"Au 5d": 0.047, "Ge 4s": 0.059, "Ge 4p": 0.49}}, "ground_state": {"method": "r²SCAN", "program": "our DFT code", "energy_above_hull_meV_per_atom": 78, "magnetic_order": "none"}, "notes_on_the_results": {"notes": ["Within 1.5 eV of the Fermi level the density of states, per eV and atom and averaged over about 0.1 eV, is highest (0.33) at +0.90 eV. Within 1.5 eV of the Fermi level it is lowest (0.26) at −0.55 eV.", "The rest of the states lies in shells that aren't named, such as most elements' outer s, or in no orbital, as between the atoms. At the Fermi level it is so large that the named shells are a poor description. Most metals' empty p shells aren't projected on, so their neighbours' counts and shares take in part of that weight."]}, "run_times": {"this_property": ["Our DFT code, r²SCAN single point with density of states (6 atoms, 484 k-points, 2,800-point k-mesh for the density of states): 28 s on 4 vCPUs (AMD EPYC)."]}}